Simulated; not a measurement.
{"formula": "Sr4CuTi3O12", "space_group": "Im-3m", "property": "magnetocrystalline anisotropy and orbital moments", "method": {"name": "r²SCAN with spin–orbit coupling, by second variation with a local stand-in for r²SCAN's exchange–correlation kernel in the spins' response", "program": "dft", "known_error": "On 20 ferromagnetic metals in our tests, given their measured structures and orders, it had the measured easy direction for 15 and the anisotropy constant within a factor of two for 10, but another order can reverse its sign."}, "notes": ["These values belong to the calculated collinear order, which may well not be the real one, and another order would have others.", "The finest k-mesh has 216 points, with 134 empty bands and a smearing of 0.1 eV.", "By its cubic symmetry the crystal has no anisotropy of second order.", "An element's sites are numbered as they come in the structure.", "The remaining notes are on the crystal's structure and ground state.", "Without a U, r²SCAN can turn an insulating oxide or halide with moments into a metal.", "r²SCAN can give a metal moments that are too large, or that the real one lacks, and can choose the wrong order."], "caution": "The crystal's structure or ground state is in some doubt; see the notes after the results.", "values": {"anisotropy_constant_MJ_per_m3": null}, "structure": {"cell": {"a": 7.778}, "sites": [["Sr", "8c", 0.25, 0.25, 0.25], ["Cu", "2a", 0, 0, 0], ["Ti", "6b", 0, 0.5, 0.5], ["O", "12d", 0.25, 0, 0.5], ["O", "12e", 0.2504, 0, 0]], "relaxed_in": "r²SCAN", "starting_structure": "a calculated one from the Alexandria database"}, "ground_state": {"method": "r²SCAN", "program": "dft", "energy_above_hull_meV_per_atom": 56, "magnetic_order": "ferromagnetic", "kind_of_order_is_decided_in_this_method": false}, "notes_on_the_results": {"notes": ["None of the figures below is given as a value, since it is an oxide or a halide that comes out as a metal, which is often false and then spoils the anisotropy.", "Spin–orbit coupling is added to the collinear state by second variation. In r²SCAN the spin moments within atomic spheres are Cu 0.76, O2 0.09 μB. The net spin moment gives μ₀M = 0.07 T.", "Orbital moments within atomic spheres, in second variation, with the spins along a, and positive where parallel to the atom's spin: Cu 0.047 μB.", "The remaining notes are on the crystal's structure and ground state.", "The magnetic order is undecided, since the lowest states are too close to rank with confidence.", "The ground state's Fermi level lies about 1.5 eV below a gap of about 1.4 eV, with 3 holes between them for every 20 atoms."]}, "run_times": {"this_property": ["r²SCAN single point with force-theorem magnetic anisotropy (20 atoms, 6×6×6 k-mesh, spin-polarised): 42 s on 16 vCPUs (Intel Xeon)."]}}